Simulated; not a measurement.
{"formula": "SrCaP2", "space_group": "P-62m", "property": "point defect", "of": {"defect": "Se on P's site", "site": ["P", "4h", "1/3", "2/3", 0.3093]}, "method": {"name": "r²SCAN+rVV10 supercell at one k-point, searched from several starting structures in PBEsol, corrected for its size, and set against HSE06's band edges", "program": "VASP 6.6.1, with our DFT code for the band edges and the permittivity, and pydefect 0.10.1 for the correction"}, "notes": ["Charges from +1 to −1 were calculated, in a supercell of 48 atoms whose images lie 9.8 Å apart. There, at one mean-value k-point, away from Γ, VASP relaxed eleven defect structures with PBEsol, and then, with r²SCAN+rVV10, the best at each charge that the defect held. A relaxation stops, often at its first step in the second functional, once it is predicted to gain under 4 meV more in the first or 8 meV in the second, and that gain is counted. One that runs out of steps may have up to 50 meV left. The size correction (after Kumagai and Oba) uses a static permittivity of 9.7 to 14.4 by axis. Of two sites it is on the one that is lowest at a charge of +1, by 0.04 eV in PBEsol. Its other charges were started only there, and on another site its levels may differ."], "caution": "Some of these results are doubtful; see the notes after them.", "values": {"host_band_gap_eV": 1.14, "stable_charges": [1, 0, -1], "transition_levels": [{"charges": "+1/0", "above_valence_band_eV": 0.1, "below_conduction_band_eV": 1.03}, {"charges": "0/-1", "above_valence_band_eV": 0.47, "below_conduction_band_eV": 0.67}], "formation_energy_with_fermi_level_at_valence_band_top_eV": {"+1": 1.45, "0": 1.55, "-1": 2.01}, "formation_energy_with_fermi_level_in_mid_gap_eV": 1.45, "growth_for_these_energies": {"favours_the_defect": "most", "chemical_potentials_from_elements_at_0_K_eV": {"Se": -2.76, "P": -0.52}, "in_equilibrium_with": ["solid CaP from the Materials Project", "solid SrSe from the Materials Project"]}, "unpaired_electrons": {"+1": 0, "0": 1, "-1": 0}, "capture_of_a_carrier": {"charge_before": 0, "captures": "electron", "zero_phonon_line_eV": 0.67, "relaxation_energy_eV": 0.58, "mean_phonon_energy_meV": 29, "huang_rhys_factor": 20.1, "classical_barrier_to_nonradiative_capture_eV": 0.0, "emission_peak_if_radiative_eV": null, "emission_width_at_300_K_eV": null}}, "structure": {"cell": {"a": 7.794, "c": 5.924}, "sites": [["Sr", "3f", 0.3618, 0, 0], ["Ca", "3g", 0.6927, 0, 0.5], ["P", "2e", 0, 0, 0.194], ["P", "4h", "1/3", "2/3", 0.3093]], "relaxed_in": "r²SCAN+rVV10", "starting_structure": "a calculated one, made by putting other elements into a structure from the Materials Project or the Crystallography Open Database and relaxing it with the learned potential PET-OMat"}, "ground_state": {"method": "r²SCAN+rVV10", "program": "our DFT code", "energy_above_hull_meV_per_atom": 0, "magnetic_order": "none"}, "notes_on_the_results": {"notes": ["Aligned by the mean electrostatic potential, HSE06's valence-band top lies 0.24 eV below r²SCAN+rVV10's, and its conduction-band bottom 0.19 eV above r²SCAN+rVV10's, whose gap is 0.71 eV with the supercell's settings. Unless it is said below, a deep level stays put while those edges move, so its depth changes by that edge's shift.", "At a charge of +1, it has 1 P at 2.31 Å, where P had 1 P at 2.26 Å. At a charge of 0, with one unpaired electron and 69% of the atoms' spin on one P and one Se, it has 1 P at 2.65 Å, 3 Ca at 3.00 Å and 3 Sr at 3.05 Å, where P had 1 P at 2.26 Å, 3 Ca at 2.93 Å and 3 Sr at 3.10 Å. At a charge of −1, it has 3 Ca at 2.97 Å, 3 Sr at 2.97 Å and 2 P at 3.03 to 3.24 Å, where P had 1 P at 2.26 Å, 3 Ca at 2.93 Å and 3 Sr at 3.10 Å, and lies 0.4 Å off the site.", "At a charge of 0 the defect can capture an electron from the conduction-band bottom, which frees 0.67 eV. The atoms then move, by 2.7 amu^½ Å in mass-weighted distance, and give 0.58 eV to phonons, so the emission peaks at 0.09 eV. Of that relaxation, 0.08 eV is the correction for the cell's size, mostly for the ions' polarisation beyond it. The motion and its forces are only those within the cell. By the forces that set off that motion, the phonons' mean energy is 29 meV, and so the Huang–Rhys factor is 20. That makes the band 0.31 eV wide at half its height in the cold, and 0.43 eV at 300 K. The two states' parabolas cross 0.00 eV up, which is the classical barrier to capture without light. Any error in HSE06's gap passes into these energies. Stiff modes rule the phonons' mean energy, so the Huang–Rhys factor is a lower bound. By these energies so much of what the capture frees goes to phonons that it would hardly give light, so its peak and width are only for information. The electron is taken from its band's edge, though by this method it first traps itself in this crystal, by at least 0.39 eV, which would lower the zero-phonon line by as much. In our tests in GaN, this method's emission peaks were 0.15 to 0.9 eV too low.", "The level (+1/0) lies inside r²SCAN's own valence band, and would leave the gap if it moved with that edge to HSE06's. The level (+1/0) lies so near the valence-band top that the charge +1 may not be stable. Only the nearest neighbours are listed, so longer bonds may be left out.", "The remaining notes are on the crystal's structure and ground state.", "At its size, the gap in r²SCAN+rVV10 is typically 20 to 40% too narrow, by our tests, and can be under half the real one."], "on_the_method": {"known_error": "Twenty donors' levels were 0.15 eV from measured ones on average, but the seven deeper than 0.1 eV were 0.4 off and the worst 1.4; formation energies were 0.5 eV off for Schottky and Frenkel pairs, nearly all in halides, and a like calculation of neutral oxygen vacancies was 0.8 eV off."}}, "run_times": {"this_property": ["Our DFT code, r²SCAN single point, 2 runs (12 atoms): 8 s (36 k-points) and 18 s (175 k-points) on 4 vCPUs (AMD EPYC).", "Our DFT code, r²SCAN single point with band energies (12 atoms, 96 k-points, bands at 65 k-points): 12 s on 16 vCPUs (AMD EPYC).", "Our DFT code, r²SCAN single point with band energies, 2 runs (12 atoms, 96 k-points): 12 s (bands at 6 k-points) and 19 s (bands at 22 k-points) on 4 vCPUs (AMD EPYC).", "Our DFT code, HSE06 single point with band energies (12 atoms, 80 k-points, bands at 6 k-points): 1.9 min on 16 vCPUs (Intel Xeon).", "Our DFT code, r²SCAN single point with band energies (12 atoms, 80 k-points, bands at 4 k-points): 12 s on 4 vCPUs (Intel Xeon).", "Our DFT code, r²SCAN DFPT Γ-point phonons, permittivity and Born charges with their ground state (12 atoms, 96 k-points, further k-points of its own for the field's response): 1.7 min on 16 vCPUs (Intel Xeon).", "pydefect, finite-size charge corrections, 24 runs: 2 to 4 s each on 4 vCPUs, summing to 61 s.", "Its runs, timed or not, include those on the perfect crystal, and any on an element, but not those behind its hull of competing phases."]}}